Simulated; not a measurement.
{"formula": "La2(CN2)NCl", "space_group": "Cmmm", "property": "lattice thermal conductivity", "of": {"temperature_K": 600}, "method": {"name": "the phonons' Boltzmann equation with three-phonon, four-phonon and isotope scattering, and wave-like tunnelling between branches, on forces from r²SCAN", "program": "The DFT code, and phono3py 4.13, with our own scripts for the force constants, the four-phonon rates and the isotopes' scattering", "known_error": "In our test of r²SCAN near 300 K on 7 crystals with such strongly damped phonons, it was typically a factor of 1.4 from the measured value, and mostly too low. Our first tests had four-phonon rates from the quartic constants alone. With this record's method, on r²SCAN's or r²SCAN+rVV10's forces from the DFT code, 68 crystals' conductivities near 300 K lay a median of 12% above their measured values, and missed them by a factor of 1.3 on average. Most of those have no molecular ion."}, "notes": ["The conductivity is a mean over directions, for the perfect lattice as it is at 0 K, whether or not that survives to this temperature.", "The force constants were fitted to the forces in 100 randomly displaced supercells, with Born charges found by perturbation theory with r²SCAN.", "The strongest bonds set the cubic forces' share, which says little of a loosely held atom.", "The carriers' medians are weighted by the heat that each mode carries, and that of the free path needn't be the product of the other two. These medians follow whichever modes still carry the heat, so more scattering can raise them.", "The carriers' speed along a direction is only its part that way, and the figures that name no direction are of the mean.", "Branches are counted from the lowest at each wavevector.", "The phonons' mesh has 650 wavevectors, and a listed mode's share of the heat is that of all its equivalent wavevectors together. The modes nearest Γ also stand for the longer waves that the mesh misses, so their shares, and those of the lowest frequencies, depend on the mesh. The four-phonon rates are sampled at random, so the lifetime and share of a mode that is scattered mostly that way can be far off.", "Tunnelling between branches is in the conductivity, and is left out of the shares of the heat and of the medians.", "An element's sites are numbered in the order in which the structure lists them.", "Wavevectors q are in the reciprocal axes of the conventional cell.", "The remaining notes are on the crystal's structure and ground state.", "The gap in r²SCAN is typically 20 to 30% too narrow, by our tests."], "caution": "Some of these results are doubtful; see the notes after them.", "structure": {"cell": {"a": 9.632, "b": 13.447, "c": 3.945}, "sites": [["La", "4g", 0.2116, 0, 0], ["La", "4j", 0, 0.3619, 0.5], ["C", "4e", 0.25, 0.25, 0], ["N", "4h", 0.3441, 0, 0.5], ["N", "8p", 0.1729, 0.3225, 0], ["Cl", "4j", 0, 0.1227, 0.5]], "relaxed_in": "r²SCAN", "starting_structure": "a measured one from the Crystallography Open Database"}, "values": {"conductivity_W_per_m_K": 2.2, "conductivity_by_axis_W_per_m_K": {"a": 1.5, "b": 1.8, "c": 3.3}, "isotopically_pure_conductivity_W_per_m_K": 2.2, "conductivity_in_100_nm_grains_W_per_m_K": 1.9, "conductivity_by_axis_within_one_100_nm_grain_W_per_m_K": {"a": 1.3, "b": 1.6, "c": 3.0}, "frequency_below_which_heat_is_carried_in_100_nm_grains_cm-1": {"50%": 75, "90%": 303}, "percent_of_heat_by_the_lowest_three_branches_in_100_nm_grains": 55, "lattice_thermal_diffusivity_mm2_per_s": 1.1, "isochoric_heat_capacity_MJ_per_m3_K": 2.03, "heat_carriers": {"median_free_path_nm": 6.8, "median_speed_km_per_s": 2.3, "median_lifetime_ps": 3.2, "percent_of_heat_capacity_that_carries_half_the_heat": 2.7}, "heat_carriers_along_the_best_direction": {"median_speed_km_per_s": 1.9, "median_lifetime_ps": 2.6, "percent_of_heat_capacity_that_carries_half_the_heat": 3.0}, "heat_carriers_along_the_worst_direction": {"median_speed_km_per_s": 1.7, "median_lifetime_ps": 4.6, "percent_of_heat_capacity_that_carries_half_the_heat": 0.45}, "frequency_below_which_heat_is_carried_cm-1": {"50%": 65, "90%": 262}, "percent_of_heat_by_frequency_cm-1": {"0 to 50": 38, "50 to 100": 34, "100 to 150": 11, "150 to 200": 4, "200 to 250": 3, "250 to 300": 2, "300 to 350": 0, "350 to 400": 2, "400 to 450": 2, "over 450": 4}, "percent_of_heat_by_branch": {"1": 15, "2": 26, "3": 21, "4": 5, "5": 2, "6": 3, "7 to 42": 29}, "modes_that_carry_the_most_heat": [{"branch": 3, "at": "q = (0, 1/5, 0)", "equivalent_wavevectors": 2, "frequency_cm-1": 28, "speed_km_per_s": 5.5, "lifetime_ps": 26, "percent_of_heat": 3.2}, {"branch": 2, "at": "q = (1/5, 0, 1/13)", "equivalent_wavevectors": 4, "frequency_cm-1": 26, "speed_km_per_s": 2.6, "lifetime_ps": 45, "percent_of_heat": 3.2}, {"branch": 3, "at": "q = (1/5, 0, 0)", "equivalent_wavevectors": 2, "frequency_cm-1": 33, "speed_km_per_s": 4.6, "lifetime_ps": 16, "percent_of_heat": 2.2}, {"branch": 3, "at": "q = (0, 0, 1/13)", "equivalent_wavevectors": 2, "frequency_cm-1": 33, "speed_km_per_s": 5.0, "lifetime_ps": 14, "percent_of_heat": 2.1}, {"branch": 3, "at": "q = (1/5, 1/5, 0)", "equivalent_wavevectors": 4, "frequency_cm-1": 42, "speed_km_per_s": 4.8, "lifetime_ps": 7.5, "percent_of_heat": 1.8}, {"branch": 2, "at": "q = (1/5, 1/5, 1/13)", "equivalent_wavevectors": 8, "frequency_cm-1": 29, "speed_km_per_s": 2.8, "lifetime_ps": 11, "percent_of_heat": 1.6}, {"branch": 2, "at": "q = (0, 1/5, 1/13)", "equivalent_wavevectors": 4, "frequency_cm-1": 23, "speed_km_per_s": 3.0, "lifetime_ps": 18, "percent_of_heat": 1.6}, {"branch": 3, "at": "q = (0, 1/5, 1/13)", "equivalent_wavevectors": 4, "frequency_cm-1": 38, "speed_km_per_s": 4.5, "lifetime_ps": 8.2, "percent_of_heat": 1.6}], "heat_capacity_weighted_anharmonic_linewidth_percent_of_frequency": 7.4, "that_linewidth_without_four_phonon_scattering_percent": 2.7, "cubic_forces_at_classical_thermal_displacements_percent_of_harmonic": 21, "four_phonon_percent_of_heat_carrying_phonons_scattering": 17, "tunnelling_percent_of_conductivity": 21}, "ground_state": {"method": "r²SCAN", "program": "dft", "energy_above_hull_meV_per_atom": 0, "magnetic_order": "none"}, "notes_on_the_results": {"notes": ["The isotopes' scattering is by Tamura's formula, with each atom's density of modes from our own sum over 23,809 wavevectors, in place of phono3py's widths.", "The four-phonon rates are our own sum of the golden rule. Beside the quartic constants, their amplitude has the cubic ones in second order, which cancel much of the quartic term where stiff bonds swing. Here four-phonon scattering still gives much of the mean linewidth. Small errors in the fitted constants can spoil that cancellation, so the linewidth may be too high, and the conductivity too low.", "Resonances, which the three-phonon rates already count, are subtracted from the four-phonon ones, and a rate that then falls below zero is set to zero.", "The conductivity would be 26% higher without four-phonon scattering, and 6% lower in the relaxation-time approximation.", "Our own correction for the longest sound waves, which phono3py's mesh samples poorly, gives 7% of the conductivity.", "The grains' walls are taken to scatter every phonon. The conductivity in grains includes 0.46 W/(m K) of tunnelling, which was calculated again with the walls' scattering added to the modes' widths. The values by axis within one grain include tunnelling.", "Tunnelling isn't calculated again for the mean values without four-phonon scattering and with one isotope of each element, but is held at 0.46 W/(m K).", "By the fitted force constants, the lowest optical mode at Γ is 67 cm⁻¹, with 89% of its kinetic energy on La (61% on La1 and 28% on La2); and the lowest mode of the waves that double the cell, at q = (1/2, 1/2, 0), is 25 cm⁻¹, moving the atoms mostly along c, with 85% of its kinetic energy on La (49% on La1 and 36% on La2) and 11% on N. Under 40 cm⁻¹ the fit can be off by tens of cm⁻¹, and can hide a weak instability. A mode can be low because its atoms are heavy, so these shares needn't show which atom is held most loosely.", "At 600 K its phonons are strongly damped. Heat then also shifts their frequencies, which is left out, and can change the value by a third or more.", "A separate calculation of its harmonic spectrum, by frozen waves, found no imaginary mode at its own wavevectors."]}, "run_times": {"this_property": ["Drawing of randomly displaced supercells: 2 s on 4 vCPUs (Intel Xeon).", "r²SCAN single point, 64 runs: from 8 s (70 atoms, 4 k-points) to 22 s (70 atoms, 10 k-points) on 16 vCPUs (AMD EPYC), summing to 15 min.", "r²SCAN single point, 40 runs: from 22 s (56 atoms, 4 k-points) to 33 s (42 atoms, 2×2×2 k-mesh) on 4 vCPUs (AMD EPYC), summing to 19 min.", "r²SCAN DFPT permittivity and Born charges with their ground state (14 atoms, 72 k-points, further k-points of its own for the field's response): 18 s on 16 vCPUs (AMD EPYC).", "phono3py and our own script, phonon Boltzmann transport with three-phonon scattering and randomly sampled four-phonon processes, after a fit of force constants to given forces (14 atoms, 650 three-phonon q-points): 25 min on 16 vCPUs (AMD EPYC).", "Together these used 12 vCPU-hours."]}}